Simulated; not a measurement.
{"formula": "Y3Pd4", "space_group": "R-3", "property": "optical response and colour of a metal", "method": {"name": "r²SCAN", "program": "dft", "known_error": "In our tests on 21 metals, its reflectance near 633 nm missed the measured one by 4 percentage points in the median, but by 19 to 28 in copper, TiN and AuAl₂, and in an earlier test by 38 in VN."}, "notes": ["The spectrum is that of independent particles, without local fields or spin–orbit coupling. The free electrons' damping isn't calculated, but taken as 0.1 eV. The transitions between bands are smeared by 0.1 eV, and their lifetimes, which would smooth peaks and dips, are left out.", "A reflectance is a flat surface's at normal incidence, and the colour is that of its mirror reflection in daylight. They and ε are means over polarisations. The film is free-standing and has that mean ε, and the sunlight is AM1.5G. The sphere is far smaller than the wavelength, and a value for a range is a mean over photon energy.", "The lowest plasmon is taken as the first energy at which ε₁ rises through zero with an ε₂ under 2, or under 5 if that zero is sharp. The strongest peak of energy loss can lie far higher. Over 8 eV ε₁ often grazes zero, so the plasmon can be many eV wide, and another zero could have counted. Its energy hasn't been tested against measurement."], "structure": {"cell": {"a": 13.205, "c": 5.725}, "sites": [["Y", "18f", 0.0406, 0.21, 0.2368], ["Pd", "3a", 0, 0, 0], ["Pd", "3b", 0, 0, 0.5], ["Pd", "18f", 0.0523, 0.2707, 0.7216]], "relaxed_in": "r²SCAN", "starting_structure": "a calculated one from the Materials Project"}, "values": {"unscreened_plasma_energy_of_free_electrons_eV": 2.95, "least_unscreened_plasma_energy_over_polarisations_eV": 2.86, "polarisation_of_plasmon_and_onset": "none, as they are those of the mean ε", "lowest_plasmon_eV": 10.75, "interband_onset_eV": null, "reflectance_percent": {"450 nm": 41, "550 nm": 44, "633 nm": 55, "650 nm": 56}, "permittivity_at_633_nm": {"ε1": -4.5, "ε2": 13}, "interband_ε2": {"0.5 eV": 71, "0.75 eV": 54, "1 eV": 44, "1.25 eV": 30, "1.5 eV": 20, "2 eV": 12, "3 eV": 11, "5 eV": 7.0}, "plasmonic_quality_−ε1/ε2_at_633_nm": 0.36, "colour_CIELAB": {"L*": 74, "a*": 6, "b*": 5, "C*": 8}, "sunlight_absorbed_by_an_opaque_piece_percent": 42, "daylight_through_a_10_nm_film_percent": 38, "width_of_hyperbolic_range_eV": 0.0, "absorption_of_a_small_sphere_in_water_um2_per_um3": {"400 to 700 nm": 21, "700 to 1350 nm": 5.7}, "mean_interband_ε2_from_800_to_2500_nm": 42}, "ground_state": {"method": "r²SCAN", "program": "dft", "energy_above_hull_meV_per_atom": 0, "magnetic_order": "none"}, "notes_on_the_results": {"notes": ["The free electrons' plasma energy is 2.95 eV (2.9 across c and 3.1 along c). The mean ε₁ first rises through zero at 2.28 eV, but with an ε₂ of 11 that is too damped to count as a plasmon. The lowest zero that is sharp, or has little loss, is the plasmon at 10.75 eV.", "The mean ε₂ of the transitions between bands is already over 1 at 0.3 eV, the lowest energy that is looked at, so no onset is given. A clear window, in which it stays under 1 just above the plasmon, is looked for only where the plasmon lies under 5 eV.", "The absorption of a small sphere of it in water has no strong, clear peak between 0.5 and 5 eV, but rises to 71 μm² per μm³ by 5 eV. The sphere's plasmon needs ε₁ near −3.5 and a small ε₂.", "From 2.70 eV to 3.56 eV, ε₁ is negative for one polarisation and positive for another, and that is the widest of several such stretches. But to count as hyperbolic it has to be larger in size than ε₂ in both, and no such range is 0.05 eV wide. Within that stretch it comes nearest at 2.88 eV, where ε is 1.9 + 10i across c and −0.71 + 12i along c."]}, "run_times": {"this_property": ["r²SCAN single point with independent-particle optics (14 atoms, 250 k-points, 153 empty bands): 61 min on 16 vCPUs (AMD EPYC)."]}}